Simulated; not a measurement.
{"formula": "V2MnRu5", "space_group": "I4/mmm", "property": "Bader charges", "method": {"name": "r²SCAN, with Bader's analysis of the density", "program": "our DFT code", "known_error": "In our tests on over 100 crystals, our DFT code's and VASP's mean charges of an element differed by 0.01 e in the median, and by about 0.3 e at most, in perchlorates, where our DFT code's match a calculation with all the electrons."}, "notes": ["Sites are numbered by element in the order of the structure's list, and are given only where an element's atoms differ by 0.05 e or more.", "A Bader charge is not an oxidation state: in a salt it's usually smaller, and in an alloy it also counts how the atoms share the space.", "Our own script averages the atoms' charges, and gives any maximum of the density on a bond between two like atoms of a non-metal or metalloid to those atoms.", "Electrons between the atoms, as in an electride, count as an atom's unless the density has a maximum there.", "The remaining notes are on the crystal's structure and ground state.", "r²SCAN can give a metal moments that are too large, or that the real one lacks, and can choose the wrong order."], "caution": "The crystal's structure or ground state is in some doubt; see the notes after the results.", "structure": {"cell": {"a": 5.405, "c": 7.356}, "sites": [["V", "4c", 0, 0.5, 0], ["Mn", "2a", 0, 0, 0], ["Ru", "2b", 0, 0, 0.5], ["Ru", "8f", 0.25, 0.25, 0.25]], "relaxed_in": "r²SCAN", "starting_structure": "a calculated one from the Alexandria database"}, "values": {"mean_charges_e": {"V": 1.12, "Mn": 0.48, "Ru": -0.54}, "charges_of_unlike_sites_e": {"Ru1": -0.4, "Ru2": -0.58}, "mean_basin_volumes_Å3": {"V": 9.4, "Mn": 10.8, "Ru": 15.6}}, "ground_state": {"method": "r²SCAN", "program": "our DFT code", "energy_above_hull_meV_per_atom": 158, "magnetic_order": "ferrimagnetic", "kind_of_order_is_decided_in_this_method": false}, "notes_on_the_results": {"notes": ["The remaining notes are on the crystal's structure and ground state.", "The magnetic order is undecided, since the lowest states are too close to rank with confidence."]}, "run_times": {"this_property": ["Our DFT code, r²SCAN single point with Bader charges (8 atoms, 1,024 k-points, spin-polarised): 4.0 min on 4 vCPUs (Intel Xeon)."]}}